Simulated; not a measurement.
{"series": "on bare amorphous InGaZnO₄: HY dissociates at a bond to H", "what_changes": "the molecule HY", "about": "These values are gathered from the members' own records, and the series may have further members that aren't given here. A pair of members is compared in the methods that have both. The methods disagree on it if two put it in opposite orders, each by more than any stated margin, and it's otherwise too close to tell if one is within that margin. Signs are counted likewise. A percentage is null where the mean size is within the margin. Agreement between methods doesn't show that they're right.", "quantities": [{"quantity": "the barrier from the lowest earlier minimum on the surface to the saddle, in eV"}, {"quantity": "the largest rise on the whole way from the reactants to the products, any desorption included, in eV"}, {"quantity": "the saddle's energy from the gas, in eV"}, {"quantity": "the adsorption energy, in eV", "methods_and_checks": ["Plane-wave PAW DFT on slabs in VASP 6.6.1, with no zero-point terms. A learned potential proposed the structures, r²SCAN+rVV10 converged them, and any other method is a single point on those. This sort of step missed our check against measurements. Against 2 measured activation energies of water's and methanol's sticking on Si(001), with zero-point terms added, r²SCAN+rVV10 was off by 0.45 eV on average (123% of their mean size), and too low in each. On the same structures the error was 0.27 eV (74%) in HSE06-D3(BJ), 0.33 eV (92%) in rev-vdW-DF2, 0.15 eV (40%) in RPBE. An apparent activation energy of sticking is only a rough measure of the saddle's energy from the gas. No precursor was checked. These checks, and any counts of repeated searches, are from calculations in our DFT code, another code. On our DFT code's structures for 81 cases, VASP's barriers and energies differed from that code's by a mean 0.016 eV in r²SCAN+rVV10 (1.4% of their mean size), by 0.009 eV or less in HSE06-D3(BJ) and RPBE (under 1%), and by 0.031 eV in rev-vdW-DF2 (3%). In the 38 quickest of 64 cases that were repeated whole, r²SCAN+rVV10's values differed by a median 0.013 eV (1%). But three of those searches ended with another path or site, and had values up to fourfold, or 1.5 eV, apart. RPBE has no dispersion term, so can put a state that dispersion binds, as it does a large adsorbed molecule, far too high. The methods' agreement is therefore also counted without it."], "members": [{"member": "H₂", "note": "Its own record lists a doubt. It lies at whichever site of one amorphous patch its own search chose, so a difference from another member can be that of their sites.", "r²SCAN+rVV10": -0.24, "HSE06-D3(BJ)": -0.22, "rev-vdW-DF2": -0.16, "RPBE": 0.01}, {"member": "H₂O", "note": "It lies at whichever site of one amorphous patch its own search chose, so a difference from another member can be that of their sites.", "r²SCAN+rVV10": -1.47, "HSE06-D3(BJ)": -1.37, "rev-vdW-DF2": -1.28, "RPBE": -0.87}, {"member": "H₂S", "note": "It lies at whichever site of one amorphous patch its own search chose, so a difference from another member can be that of their sites.", "r²SCAN+rVV10": -1.12, "HSE06-D3(BJ)": -1.1, "rev-vdW-DF2": -0.99, "RPBE": -0.48}, {"member": "NH₃", "note": "It lies at whichever site of one amorphous patch its own search chose, so a difference from another member can be that of their sites.", "r²SCAN+rVV10": -1.66, "HSE06-D3(BJ)": -1.6, "rev-vdW-DF2": -1.51, "RPBE": -1.1}, {"member": "N₂H₄", "note": "Its own record lists a doubt. It lies at whichever site of one amorphous patch its own search chose, so a difference from another member can be that of their sites.", "r²SCAN+rVV10": -2.18, "HSE06-D3(BJ)": -2.07, "rev-vdW-DF2": -1.94, "RPBE": -1.26}], "agreement": {"margin": 0.03, "all methods but RPBE": {"on_each_member's_sign": {"agree": 5, "disagree": 0}, "on_each_pair's_order": {"agree": 10, "disagree": 0}}, "all methods": {"on_each_member's_sign": {"agree": 4, "disagree": 0, "too_close_to_tell": 1}, "on_each_pair's_order": {"agree": 10, "disagree": 0}}, "HSE06-D3(BJ) against r²SCAN+rVV10": {"on_each_member's_sign": {"agree": 5, "disagree": 0}, "on_each_pair's_order": {"agree": 10, "disagree": 0}, "mean_difference": 0.062, "mean_absolute_difference_as_percent_of_the_mean_size": 4.6, "mean_absolute_difference_in_changes_between_members_as_percent_of_their_mean_size": 5.9}, "rev-vdW-DF2 against r²SCAN+rVV10": {"on_each_member's_sign": {"agree": 5, "disagree": 0}, "on_each_pair's_order": {"agree": 10, "disagree": 0}, "mean_difference": 0.158, "mean_absolute_difference_as_percent_of_the_mean_size": 11.8, "mean_absolute_difference_in_changes_between_members_as_percent_of_their_mean_size": 8.6}, "RPBE against r²SCAN+rVV10": {"on_each_member's_sign": {"agree": 4, "disagree": 0, "too_close_to_tell": 1}, "on_each_pair's_order": {"agree": 10, "disagree": 0}, "mean_difference": 0.594, "mean_absolute_difference_as_percent_of_the_mean_size": 44.5, "mean_absolute_difference_in_changes_between_members_as_percent_of_their_mean_size": 32.1}}}, {"quantity": "the reaction energy, in eV", "methods_and_checks": ["Plane-wave PAW DFT on slabs in VASP 6.6.1, with no zero-point terms. A learned potential proposed the structures, r²SCAN+rVV10 converged them, and any other method is a single point on those. This sort of step missed our check against measurements. Against 2 measured activation energies of water's and methanol's sticking on Si(001), with zero-point terms added, r²SCAN+rVV10 was off by 0.45 eV on average (123% of their mean size), and too low in each. On the same structures the error was 0.27 eV (74%) in HSE06-D3(BJ), 0.33 eV (92%) in rev-vdW-DF2, 0.15 eV (40%) in RPBE. An apparent activation energy of sticking is only a rough measure of the saddle's energy from the gas. No precursor was checked. These checks, and any counts of repeated searches, are from calculations in our DFT code, another code. On our DFT code's structures for 81 cases, VASP's barriers and energies differed from that code's by a mean 0.016 eV in r²SCAN+rVV10 (1.4% of their mean size), by 0.009 eV or less in HSE06-D3(BJ) and RPBE (under 1%), and by 0.031 eV in rev-vdW-DF2 (3%). In the 38 quickest of 64 cases that were repeated whole, r²SCAN+rVV10's values differed by a median 0.013 eV (1%). But three of those searches ended with another path or site, and had values up to fourfold, or 1.5 eV, apart. RPBE has no dispersion term, so can put a state that dispersion binds, as it does a large adsorbed molecule, far too high. The methods' agreement is therefore also counted without it."], "members": [{"member": "H₂", "note": "Its own record lists a doubt. It lies at whichever site of one amorphous patch its own search chose, so a difference from another member can be that of their sites.", "HSE06-D3(BJ)": -1.14, "rev-vdW-DF2": -0.87, "RPBE": -0.75}, {"member": "H₂O", "note": "It lies at whichever site of one amorphous patch its own search chose, so a difference from another member can be that of their sites.", "r²SCAN+rVV10": -1.68, "HSE06-D3(BJ)": -1.58, "rev-vdW-DF2": -1.47, "RPBE": -1.07}, {"member": "H₂S", "note": "It lies at whichever site of one amorphous patch its own search chose, so a difference from another member can be that of their sites.", "r²SCAN+rVV10": -2.31, "HSE06-D3(BJ)": -2.35, "rev-vdW-DF2": -2.1, "RPBE": -1.58}, {"member": "NH₃", "note": "It lies at whichever site of one amorphous patch its own search chose, so a difference from another member can be that of their sites.", "r²SCAN+rVV10": -1.63, "HSE06-D3(BJ)": -1.6, "rev-vdW-DF2": -1.47}, {"member": "N₂H₄", "note": "Its own record lists a doubt. It lies at whichever site of one amorphous patch its own search chose, so a difference from another member can be that of their sites.", "r²SCAN+rVV10": -2.01, "HSE06-D3(BJ)": -1.92, "rev-vdW-DF2": -1.69, "RPBE": -0.92}]}]}